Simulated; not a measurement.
{"formula": "In2O3", "crystal": "In2O3", "space_group": "Ia-3", "property": "how much a point defect lowers the lattice thermal conductivity", "of": {"defect": "Cd on In's site", "site": "24d (0.2838, 0, 0.25)", "charge": -1, "unpaired_electrons": 0, "guest's_distance_from_that_site_in_r²SCAN_Å": 0.02, "masses_amu": {"Cd": 112.4, "In": 114.8}, "1e20_per_cm3_as_percent_of_the_atoms": 0.13}, "series": ["Defects on In's site in In2O3, at a charge of −1, as scatterers of heat", "Cd on In's site in In2O3, at each charge, as a scatterer of heat", "Cd on In's site in different crystals, at a charge of −1, as a scatterer of heat"], "method": {"programs": "VASP 6.6.1 for the forces, phono3py 4.13 for three-phonon scattering and the Boltzmann equation, FourPhonon 1.3 for four-phonon scattering, and our own scripts for the sum over the three lowest branches, isotope scattering (by Tamura's formula), relaxations, force constants and T-matrix", "steps": ["The defect's spin and starting structure were taken from a separate search of ours in VASP, among several structures.", "It was relaxed in r²SCAN in supercells of 80 and 160 sites, and from r²SCAN's structure in HSE06 and in PBEsol in 80, each at that method's own lattice constants, in a uniform background charge. Its distances and stretching constants are given for the large supercell in r²SCAN, and for the small one in the other two.", "In each of those, force constants were calculated for the guest and its first neighbours, and for any far-moved or spin-bearing atoms and their neighbours, by moves of ±0.02 Å, with symmetry used for equivalent atoms. In r²SCAN's small supercell that was done for the nearest 13 atoms, out to about the second neighbours, and every method takes the outer ones' part from there. HSE06 and PBEsol take the change from the small supercell to the large one from r²SCAN. Further out, to about 9 Å, the change in the force constants comes from the defect's strain and the pure crystal's third-order constants.", "Each phonon's rate of scattering is the T-matrix's, which holds to all orders for one defect in an endless crystal (after Mingo and others, 2010). It's averaged over the defect's orientations, multiplied by the concentration, and added to the phonon's other rates. A rate that is given for a frequency is a weighted mean over the phonons within about 12% of it, each scaled to it as the fourth power (or within about 20% and as the square, for the pure crystal's). So near a sharp resonance it can be far from the rate at that very frequency. Mass and bonds interfere, so their separate parts don't add up to the whole. A resonance here is a frequency at which one scattering channel's phase shift rises through an odd multiple of π/2, where that channel scatters as strongly as it can. It may be sharp or very broad, and is counted only if the shift goes on by at least 0.1π before it falls back. The shifts are found with the crystal's spectrum smoothed over about 0.2% of its highest frequency, so a resonance that needs a sharper feature of that spectrum, such as a flat band's edge, isn't counted. In 200 tests on coarser grids of frequencies and wavevectors, 96% gave the same result within 3%. In the others the lowest resonance moved by up to 60%, or was found on only one grid.", "The pure crystal was relaxed in each method, at 0 K and with no thermal expansion. HSE06's was relaxed in r²SCAN with the hybrid's change in the forces and stress added, as found in a supercell of 80 atoms.", "Its harmonic force constants come from moving each atom by ±0.02 Å, in r²SCAN in a supercell of 160 atoms. HSE06's and PBEsol's are those, plus the method's own difference from r²SCAN in 80 atoms. Each supercell has one k-point, away from Γ, and a cutoff of 420 eV. The dipoles' long-range part has VASP's Born charges in PBEsol, and the electronic permittivity in r²SCAN from our DFT code. It's multiplied by 1.06 in HSE06 and 0.88 in PBEsol, as fitted to their distant force constants.", "Its third- and fourth-order constants were fitted to the forces in small, randomly shaken supercells, in r²SCAN and in PBEsol. HSE06 has no fit of its own. It takes r²SCAN's, with the third order multiplied by 1.03, the ratio of the two methods' cubic forces in one shaken supercell.", "The conductivity is the lattice's alone, with three-phonon, four-phonon and natural isotope scattering, and is a mean over directions unless one is named. Relaxation times were summed over a mesh of 343 wavevectors, except in the three lowest branches, which our own script summed over 6,000 distinct ones that crowd towards Γ. There the three- and four-phonon rates are interpolated, with the three-phonon ones near Γ calculated on meshes two and four times as fine. For longer waves than were calculated, both are taken to fall as the square of the frequency. What the full solution of the Boltzmann equation adds to the relaxation times' result was taken from a mesh of 125 wavevectors, and the tunnelling between branches was added."], "known_error": "This method missed our pass mark against measurements at 300 K. For 11 impurities that give few free carriers, r²SCAN's added thermal resistivity is typically off by a factor of 1.6, either way, where the mark was 1.5. The worst three are off by 2.5 to 3, and the conductivity itself typically by 22%. Of 21 pairs of their samples that differ clearly, 15 are in the right order. A twelfth impurity gave no result. No oxide is in that check. It's much worse for dopants that give free carriers. For five in Si, 3C-SiC and GaN, the measured added resistivity is typically four times r²SCAN's, and can be far more, probably because the carriers' own scattering is left out. So these values aren't those of a crystal with that many free carriers. The change in the force constants is cut off beyond the nearest atoms, in every method alike. Against r²SCAN's own forces for a frozen sound wave, on ten dopants, that put the bonds' part of the scattering off by about 10% in the middle of the acoustic band, and by a typical factor of 1.5 (2.7 at worst) at the lowest frequencies tested, either way. Against published calculations of 12 defects, r²SCAN's added resistivity is within 40% for nine. For three shallow dopants it's about two to four times smaller than theirs, which we haven't explained."}, "results": {"r²SCAN": {"mean_conductivity_at_300_K_without_free_carriers_W_per_m_K": {"pure": 12.9, "1e17 per cm³": 12.9, "1e18 per cm³": 12.9, "1e19 per cm³": 12.8, "1e20 per cm³": 12.4, "1e21 per cm³": 10.1}, "defects_per_cm3_that_lower_it_by": {"a tenth": 3.2e+20, "half": "over 1e21"}, "with_1e20_defects_per_cm3": {"fall_at_300_K_percent": 3.8, "added_thermal_resistivity_at_300_K_m_K_per_kW": 3.1, "conductivity_at_300_K_with_part_of_the_scattering_W_per_m_K": {"the change of mass alone": 12.9, "the change of the bonds alone": 12.4}, "other_conductivities_W_per_m_K": {"at 200 K": {"pure": 22.4, "with_defects": 20.9}, "at 400 K": {"pure": 9.29, "with_defects": 9.05}, "at 600 K": {"pure": 6.12, "with_defects": 6.03}, "with boundaries that limit free paths to 20 nm, at 300 K": {"pure": 3.85, "with_defects": 3.71}, "with boundaries that limit free paths to 100 nm, at 300 K": {"pure": 6.41, "with_defects": 6.12}, "with boundaries that limit free paths to 1000 nm, at 300 K": {"pure": 10.1, "with_defects": 9.7}}, "below_which_half_of_the_heat_is_carried_by_relaxation_times_at_300_K": {"frequency_THz": {"pure": 1.6}, "free_path_nm": {"pure": 140}}, "mean_scattering_rates_of_phonons_at_300_K_per_ns": {"0.5 THz": {"by_the_defects": 0.0043, "by_their_mass_alone": 6.9e-06, "by_their_bonds_alone": 0.0043, "in_the_pure_crystal": 4.0}, "1 THz": {"by_the_defects": 0.073, "by_their_mass_alone": 0.00011, "by_their_bonds_alone": 0.074, "in_the_pure_crystal": 14}, "1.5 THz": {"by_the_defects": 0.45, "by_their_mass_alone": 0.00061, "by_their_bonds_alone": 0.47, "in_the_pure_crystal": 30}, "2 THz": {"by_the_defects": 2.3, "by_their_mass_alone": 0.0022, "by_their_bonds_alone": 2.4, "in_the_pure_crystal": 52}, "3 THz": {"by_the_defects": 20, "by_their_mass_alone": 0.017, "by_their_bonds_alone": 22, "in_the_pure_crystal": 110}, "4 THz": {"by_the_defects": 22, "by_their_mass_alone": 0.054, "by_their_bonds_alone": 23, "in_the_pure_crystal": 190}}}, "lowest_resonance": "none up to 4.8 THz, below which over 90% of the pure crystal's heat is carried", "the_guest's_neighbours": [{"to": "2 O", "distance_Å": 2.23, "stretching_constant_eV_per_Å2": 4.8}, {"to": "2 O", "distance_Å": 2.33, "stretching_constant_eV_per_Å2": 2.3}, {"to": "2 O", "distance_Å": 2.35, "stretching_constant_eV_per_Å2": 2.3}], "In's_neighbours_in_the_pure_crystal": [{"to": "2 O", "distance_Å": 2.14, "stretching_constant_eV_per_Å2": 6.1}, {"to": "2 O", "distance_Å": 2.21, "stretching_constant_eV_per_Å2": 3.6}, {"to": "2 O", "distance_Å": 2.23, "stretching_constant_eV_per_Å2": 3.3}], "principal_stiffnesses_against_moving_that_atom_alone_eV_per_Å2": {"Cd": [7.4, 11.1, 13.7], "In in the pure crystal": [12.9, 16.6, 19.3]}}, "HSE06": {"mean_conductivity_at_300_K_without_free_carriers_W_per_m_K": {"pure": 12.3, "1e17 per cm³": 12.3, "1e18 per cm³": 12.3, "1e19 per cm³": 12.2, "1e20 per cm³": 11.9, "1e21 per cm³": 9.83}, "defects_per_cm3_that_lower_it_by": {"a tenth": 3.6e+20, "half": "over 1e21"}, "with_1e20_defects_per_cm3": {"fall_at_300_K_percent": 3.5, "added_thermal_resistivity_at_300_K_m_K_per_kW": 2.9, "conductivity_at_300_K_with_part_of_the_scattering_W_per_m_K": {"the change of mass alone": 12.3, "the change of the bonds alone": 11.8}, "other_conductivities_W_per_m_K": {"at 200 K": {"pure": 21.1, "with_defects": 19.9}, "at 400 K": {"pure": 8.93, "with_defects": 8.71}, "at 600 K": {"pure": 5.99, "with_defects": 5.9}, "with boundaries that limit free paths to 20 nm, at 300 K": {"pure": 3.85, "with_defects": 3.71}, "with boundaries that limit free paths to 100 nm, at 300 K": {"pure": 6.29, "with_defects": 6.02}, "with boundaries that limit free paths to 1000 nm, at 300 K": {"pure": 9.77, "with_defects": 9.38}}, "below_which_half_of_the_heat_is_carried_by_relaxation_times_at_300_K": {"frequency_THz": {"pure": 1.6}, "free_path_nm": {"pure": 130}}, "mean_scattering_rates_of_phonons_at_300_K_per_ns": {"0.5 THz": {"by_the_defects": 0.004, "by_their_mass_alone": 6.4e-06, "by_their_bonds_alone": 0.004, "in_the_pure_crystal": 4.2}, "1 THz": {"by_the_defects": 0.065, "by_their_mass_alone": 0.0001, "by_their_bonds_alone": 0.066, "in_the_pure_crystal": 14}, "1.5 THz": {"by_the_defects": 0.4, "by_their_mass_alone": 0.00057, "by_their_bonds_alone": 0.41, "in_the_pure_crystal": 32}, "2 THz": {"by_the_defects": 1.9, "by_their_mass_alone": 0.002, "by_their_bonds_alone": 2.1, "in_the_pure_crystal": 55}, "3 THz": {"by_the_defects": 21, "by_their_mass_alone": 0.016, "by_their_bonds_alone": 23, "in_the_pure_crystal": 120}, "4 THz": {"by_the_defects": 23, "by_their_mass_alone": 0.057, "by_their_bonds_alone": 25, "in_the_pure_crystal": 210}}}, "lowest_resonance": "none up to 4.8 THz, below which over 90% of the pure crystal's heat is carried", "the_guest's_neighbours": [{"to": "2 O", "distance_Å": 2.22, "stretching_constant_eV_per_Å2": 4.6}, {"to": "2 O", "distance_Å": 2.33, "stretching_constant_eV_per_Å2": 2.1}, {"to": "2 O", "distance_Å": 2.34, "stretching_constant_eV_per_Å2": 2.1}], "In's_neighbours_in_the_pure_crystal": [{"to": "2 O", "distance_Å": 2.13, "stretching_constant_eV_per_Å2": 5.9}, {"to": "2 O", "distance_Å": 2.21, "stretching_constant_eV_per_Å2": 3.4}, {"to": "2 O", "distance_Å": 2.22, "stretching_constant_eV_per_Å2": 3.3}], "principal_stiffnesses_against_moving_that_atom_alone_eV_per_Å2": {"Cd": [7.1, 10.9, 13.3], "In in the pure crystal": [12.9, 16.7, 19.6]}}, "PBEsol": {"mean_conductivity_at_300_K_without_free_carriers_W_per_m_K": {"pure": 12.2, "1e17 per cm³": 12.2, "1e18 per cm³": 12.2, "1e19 per cm³": 12.2, "1e20 per cm³": 11.7, "1e21 per cm³": 9.6}, "defects_per_cm3_that_lower_it_by": {"a tenth": 3.2e+20, "half": "over 1e21"}, "with_1e20_defects_per_cm3": {"fall_at_300_K_percent": 3.8, "added_thermal_resistivity_at_300_K_m_K_per_kW": 3.2, "conductivity_at_300_K_with_part_of_the_scattering_W_per_m_K": {"the change of mass alone": 12.2, "the change of the bonds alone": 11.7}, "other_conductivities_W_per_m_K": {"at 200 K": {"pure": 21.1, "with_defects": 19.8}, "at 400 K": {"pure": 8.81, "with_defects": 8.57}, "at 600 K": {"pure": 5.85, "with_defects": 5.76}, "with boundaries that limit free paths to 20 nm, at 300 K": {"pure": 3.67, "with_defects": 3.53}, "with boundaries that limit free paths to 100 nm, at 300 K": {"pure": 6.1, "with_defects": 5.82}, "with boundaries that limit free paths to 1000 nm, at 300 K": {"pure": 9.62, "with_defects": 9.2}}, "below_which_half_of_the_heat_is_carried_by_relaxation_times_at_300_K": {"frequency_THz": {"pure": 1.5}, "free_path_nm": {"pure": 130}}, "mean_scattering_rates_of_phonons_at_300_K_per_ns": {"0.5 THz": {"by_the_defects": 0.005, "by_their_mass_alone": 7.5e-06, "by_their_bonds_alone": 0.005, "in_the_pure_crystal": 4.2}, "1 THz": {"by_the_defects": 0.084, "by_their_mass_alone": 0.00012, "by_their_bonds_alone": 0.086, "in_the_pure_crystal": 14}, "1.5 THz": {"by_the_defects": 0.52, "by_their_mass_alone": 0.00067, "by_their_bonds_alone": 0.54, "in_the_pure_crystal": 31}, "2 THz": {"by_the_defects": 2.8, "by_their_mass_alone": 0.0025, "by_their_bonds_alone": 3.0, "in_the_pure_crystal": 56}, "3 THz": {"by_the_defects": 21, "by_their_mass_alone": 0.02, "by_their_bonds_alone": 23, "in_the_pure_crystal": 120}, "4 THz": {"by_the_defects": 22, "by_their_mass_alone": 0.055, "by_their_bonds_alone": 24, "in_the_pure_crystal": 190}}}, "lowest_resonance": "none up to 4.6 THz, below which over 90% of the pure crystal's heat is carried", "the_guest's_neighbours": [{"to": "2 O", "distance_Å": 2.22, "stretching_constant_eV_per_Å2": 4.6}, {"to": "2 O", "distance_Å": 2.32, "stretching_constant_eV_per_Å2": 2.3}, {"to": "2 O", "distance_Å": 2.34, "stretching_constant_eV_per_Å2": 2.2}], "In's_neighbours_in_the_pure_crystal": [{"to": "2 O", "distance_Å": 2.14, "stretching_constant_eV_per_Å2": 5.8}, {"to": "2 O", "distance_Å": 2.21, "stretching_constant_eV_per_Å2": 3.5}, {"to": "2 O", "distance_Å": 2.23, "stretching_constant_eV_per_Å2": 3.3}], "principal_stiffnesses_against_moving_that_atom_alone_eV_per_Å2": {"Cd": [7.0, 10.4, 12.8], "In in the pure crystal": [12.3, 15.7, 18.3]}}}, "agreement": "At 300 K, 1e20 of these defects per cm³ lower the mean conductivity by 3.8% in r²SCAN, 3.5% in HSE06 and 3.8% in PBEsol. So the methods agree closely on the added resistivity, whose largest value is 1.11 times the smallest. Beside that of the In that it replaces, the guest's mean stiffness is 34% lower in r²SCAN, 36% lower in HSE06 and 35% lower in PBEsol. In every method the change of the bonds alone scatters more than that of mass. None of them has a resonance in the range that was searched.", "structure": {"host": {"cell_in_Å": {"r²SCAN": {"a": 10.176}, "HSE06": {"a": 10.151}, "PBEsol": {"a": 10.17}}, "sites_in_r²SCAN": [["In", "8a", 0.0, 0.0, 0.0], ["In", "24d", 0.2838, 0.0, 0.25], ["O", "48e", 0.0954, 0.1402, 0.6321]], "starting_structure": "a measured one from the Crystallography Open Database"}, "the_guest's_place_in_r²SCAN_as_fractions_of_the_cell": [0.282, 0.0, 0.25], "nearby_atoms_in_r²SCAN_in_Å_from_the_guest_with_x_along_a_and_y_in_the_plane_of_a_and_b": [["Cd", 0.0, 0.0, 0.0], ["O", -1.59, 1.02, 1.17], ["O", -1.59, -1.02, -1.17], ["O", 0.87, 1.4, -1.65], ["O", 0.87, -1.4, 1.65], ["O", 1.29, -1.51, -1.27], ["O", 1.29, 1.5, 1.26], ["In", 2.21, -0.01, -2.53], ["In", 2.21, 0.01, 2.53], ["In", -0.33, 2.2, 2.53], ["In", -0.33, -2.2, -2.53], ["In", 2.21, 2.53, -0.34], ["In", 2.21, -2.53, 0.34]]}, "notes": {"on all the methods": ["These values are for this defect alone, spread at random, with no clusters or precipitates. The higher concentrations may be far more than the crystal can dissolve.", "A charged defect comes with free carriers or with other defects that balance its charge, and their own scattering is left out, as is any heat that carriers conduct. For a shallow dopant, the free carriers can scatter more than the dopant does.", "The charge's pull on the ions is included only within the supercell. In 16 tests in r²SCAN, carrying it on to 11 Å by Coulomb's law typically raised the added resistivity by about 10% (from −4 to +21%), so it's probably a little low here, unless other charges screen that pull. The rates at the lowest frequencies typically rose by half, and at most nearly threefold, while some others fell. In 56 more tests it moved the lowest resonance by over 10% in about a tenth, and at most by a factor of two.", "Spin–orbit coupling is left out.", "In r²SCAN, the added resistivity at 1e20 per cm³ changes by 2.9% without the finest mesh of wavevectors, by relaxation times, and by 8% if the second neighbours' own force constants come from the strain alone.", "The pure crystal's own force constants and scattering rates were calculated once beforehand, in 3,267 core-hours, which the runs below leave out.", "VASP prints its BRMIX warning once in a charged cell's first, rough run, since that starts from neutral atoms' density. That one is harmless."]}, "run_times": ["r²SCAN relaxation in VASP (80 atoms): 462 s on 16 vCPUs (AMD EPYC).", "r²SCAN force constants in VASP, 3 runs (80 atoms): 721 to 2,238 s each on 16 vCPUs (AMD EPYC, Intel Xeon).", "the change in the force constants, and the supercell's stability, 4 runs: 2 to 3 s each on 4 vCPUs (AMD EPYC).", "r²SCAN relaxation in VASP (160 atoms): 1,382 s on 32 vCPUs (AMD EPYC).", "r²SCAN force constants in VASP, 4 runs (160 atoms): 3,098 to 4,453 s each on 32 vCPUs (AMD EPYC, Intel Xeon).", "the T-matrix, and the Boltzmann equation in phono3py, 3 runs: 212 to 311 s each on 16 vCPUs (AMD EPYC, Intel Xeon).", "the scattering's phase shifts, for any resonances, 3 runs: 63 to 106 s each on 16 vCPUs (AMD EPYC, Intel Xeon).", "HSE06 relaxation in VASP (80 atoms): 586 s on 32 vCPUs (AMD EPYC).", "HSE06 force constants in VASP, 4 runs (80 atoms): 1,285 to 2,075 s each on 32 vCPUs (AMD EPYC, Intel Xeon).", "PBEsol relaxation in VASP (80 atoms): 201 s on 16 vCPUs (Intel Xeon).", "PBEsol force constants in VASP (80 atoms): 1,905 s on 16 vCPUs (AMD EPYC)."]}